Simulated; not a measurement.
{"formula": "LaGa(PO4)2", "space_group": "P-3", "property": "relaxed structure and formation energy", "method": {"name": "r²SCAN", "program": "dft", "known_error": "On oxides and halides in our tests, it missed measured formation enthalpies by 0.07 eV per atom and volumes by 1% on average. Its competing phases and elements may have used any of our builds. Put on one zero, their energies agreed within 0.13 meV per atom in nine of ten, but about one magnetic run in fifty ended in another state."}, "notes": ["A learned potential took the relaxation's first steps, and DFT finished it. No distortion of lower symmetry was looked for, except any that an order of spins or orbitals brings, so the crystal may be unstable against one.", "The hull is built from a list of measured and predicted phases of these elements, in the same method. Most of those were relaxed by a learned potential and then loosely by DFT, which in a few left the potential's cell as it was.", "A label such as O1 counts that element's sites, in the structure's order.", "Our list of phases has no other structure of this formula, so none was compared.", "The gap in r²SCAN is typically 20 to 30% too narrow, by our tests."], "structure": {"cell": {"a": 4.87, "c": 6.907}, "sites": [["La", "1a", 0, 0, 0], ["Ga", "1b", 0, 0, 0.5], ["P", "2d", "1/3", "2/3", 0.255], ["O", "2d", "1/3", "2/3", 0.0326], ["O", "6g", 0.0729, 0.3366, 0.3197]], "relaxed_in": "r²SCAN", "before_relaxation": {"source": "a calculated one from the Alexandria database", "space_group": "P-3", "cell": {"a": 4.96, "c": 6.948}, "sites": [["La", "1a", 0, 0, 0], ["Ga", "1b", 0, 0, 0.5], ["P", "2d", "1/3", "2/3", 0.2512], ["O", "2d", "1/3", "2/3", 0.0286], ["O", "6g", 0.0848, 0.3357, 0.3162]]}}, "values": {"formation_energy_eV_per_atom": -2.766, "energy_above_hull_meV_per_atom": 40, "cohesive_energy_eV_per_atom": 5.79, "band_gap_eV": 4.91, "gap_is_direct": false, "least_direct_gap_eV": 4.94, "density_g_per_cm3": 4.67, "volume_Å3_per_atom": 11.82, "magnetic_order": "none", "dimensions_of_bonding": 3, "is_polar": false, "nearest_neighbours_Å": {"P–O": 1.53, "Ga–O": 1.94, "La–O": 2.67}, "neighbours": {"La": "12 O (6 at 2.67 and 6 at 2.82 Å) [LaO₁₂ cuboctahedron]", "Ga": "6 O at 1.94 Å [GaO₆ octahedron, angles 83 to 97°]", "P": "4 O (3 at 1.53 and 1 at 1.54 Å)", "O1": "1 P at 1.54 Å and 3 La at 2.82 Å", "O2": "1 P at 1.53 Å, 1 Ga at 1.94 Å (P–O–Ga 141°) and 1 La at 2.67 Å"}, "shortest_distances_of_other_pairs_Å": {"La–Ga": 3.45}, "lowest_mixture_of_other_formulas": [{"formula": "GaPO4", "space_group": "P3_121", "share_of_atoms": 0.5, "formation_energy_eV_per_atom": -2.312, "structure_is_from": "the Materials Project"}, {"formula": "LaPO4", "space_group": "P2_1/c", "share_of_atoms": 0.5, "formation_energy_eV_per_atom": -3.298, "structure_is_from": "the Materials Project"}], "energy_above_that_mixture_meV_per_atom": 40}, "notes_on_the_results": {"notes": ["Through its 12 O, La shares faces with 2 Ga, and edges with 6 La and 6 P. Through its 6 O, Ga shares faces with 2 La, and corners with 6 P. Through its 4 O, P shares edges with 3 La, and corners with 3 Ga.", "The formation energy is relative to double hcp La, α-Ga, black P (measured enthalpies usually start from red P or else from white P, which lies higher) and O₂ molecules.", "No moments survive from a start with parallel spins.", "The band gap is indirect, from A to a point near k = (0.67, −0.33, 0.32). The least direct gap lies at A. Here k is in the reciprocal axes of the conventional cell."]}, "run_times": {"relaxation_and_ground_state": ["The learned potential PET-MAD, first guess at the structure, which DFT may not use (12 atoms): 17 s on 4 vCPUs (AMD EPYC).", "r²SCAN single point, 2 runs (12 atoms): 7 s (81 k-points, spin-polarised) and 8 s (288 k-points) on 4 vCPUs (AMD EPYC).", "r²SCAN relaxation (12 atoms, 81 k-points, 7 steps): 14 s on 4 vCPUs (AMD EPYC).", "r²SCAN single point with band energies, 2 runs (12 atoms, 81 k-points): 7 s (bands at 18 k-points) and 12 s (bands at 89 k-points) on 4 vCPUs (AMD EPYC).", "Together these used 4.3 vCPU-minutes."]}}